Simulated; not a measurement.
{"formula": "Dy2O2(SO4)", "space_group": "C2/c", "property": "Seebeck coefficient against doping and temperature", "of": {"carriers": "holes"}, "method": {"name": "Boltzmann equation at a constant relaxation time, on r²SCAN's bands with spin–orbit coupling", "program": "VASP 6.6.1 and BoltzTraP2 26.3.1", "known_error": "In our only tests with gaps over 1 eV in r²SCAN, on three oxides and TiCoSb, whose gaps reach 2.2 eV, it fell short of all 14 measured coefficients, typically by a third."}, "notes": ["The bands are VASP's, with its own PAW files, since our DFT code can't give spin–orbit coupling with the PAW files that we made to hold 4f in the core. So their gap without the coupling can differ from the ground state's.", "BoltzTraP2 interpolated the bands from 314 k-points that symmetry leaves distinct, and misses further points near the edges by about 2 meV.", "Each mass is that of one parabolic band with as many holes and the same conductivity or Seebeck coefficient.", "While one sign of carrier conducts, the coefficient depends on how the relaxation time changes with energy, and not on its length. The second set of values has scattering in proportion to the density of states, which in doped crystals missed measurements by more, nearly always falling short, and sometimes had the wrong sign.", "Doping only moves the Fermi level in the static crystal's bands, which is crude at 10²¹ per cm³. Phonon drag and polarons are left out, and whether the crystal can be so doped or so heated isn't calculated.", "The remaining notes are on the crystal's structure and ground state.", "Dy is calculated as trivalent, with its 4f electrons held in the core, so their moment and levels are left out. Its PAW file is pslibrary's, regenerated with an added f projector that was set by agreement with VASP.", "The gap in r²SCAN is usually too narrow, but the 4f levels that are left out, above all Pr's and Tb's, can really lie inside a wide gap, and make the real one narrower still."], "caution": "Some of these results are doubtful; see the notes after them.", "values": {"net_doping_per_cm3": [1e+18, 1e+19, 1e+20, 1e+21], "seebeck_coefficient_microvolt_per_K": {"300 K": [781, 582, 384, 188], "600 K": [829, 631, 432, 233], "900 K": [849, 651, 452, 252]}, "seebeck_coefficient_with_scattering_by_density_of_states_microvolt_per_K": {"300 K": [757, 559, 361, 168], "600 K": [820, 622, 423, 226], "900 K": [849, 651, 452, 254]}, "seebeck_coefficient_by_axis_microvolt_per_K": {"best conducting": {"300 K": [780, 582, 384, 188], "600 K": [830, 631, 433, 233], "900 K": [848, 649, 451, 250]}, "second": {"300 K": [782, 583, 385, 188], "600 K": [828, 630, 431, 232], "900 K": [849, 651, 452, 252]}, "third": {"300 K": [778, 580, 383, 200], "600 K": [870, 673, 475, 280], "900 K": [920, 722, 524, 327]}}, "conductivity_over_relaxation_time_1e18_per_ohm_m_s": {"300 K": [0.012, 0.12, 1.1, 11], "600 K": [0.0095, 0.095, 0.95, 9.1], "900 K": [0.0078, 0.078, 0.78, 7.5]}, "conductivity_over_relaxation_time_by_axis_1e18_per_ohm_m_s": {"best conducting": {"300 K": [0.02, 0.2, 2.0, 20], "600 K": [0.017, 0.17, 1.7, 16], "900 K": [0.014, 0.14, 1.4, 13]}, "second": {"300 K": [0.014, 0.14, 1.4, 14], "600 K": [0.011, 0.11, 1.1, 11], "900 K": [0.0094, 0.094, 0.94, 9.0]}, "third": {"300 K": [0.00026, 0.0026, 0.025, 0.24], "600 K": [0.00025, 0.0025, 0.025, 0.25], "900 K": [0.00027, 0.0027, 0.027, 0.27]}}, "fermi_level_below_the_valence_band_top_eV": {"300 K": [-0.18, -0.12, -0.06, 0.01], "600 K": [-0.4, -0.28, -0.16, -0.04], "900 K": [-0.64, -0.46, -0.28, -0.1]}, "conductivity_mass_in_electron_masses": {"300 K": [2.4, 2.4, 2.5, 2.5], "600 K": [3.0, 3.0, 3.0, 3.1], "900 K": [3.6, 3.6, 3.6, 3.8]}, "seebeck_mass_in_electron_masses": {"300 K": [9.3, 9.3, 9.2, 8.7], "600 K": [6.7, 6.7, 6.7, 6.3], "900 K": [5.2, 5.2, 5.2, 5.0]}, "highest_power_factor_over_relaxation_time_1e10_W_per_m_K2_s": {"300 K": 39, "600 K": 50, "900 K": 48}, "doping_at_that_power_factor_per_cm3": {"300 K": 1e+21, "600 K": 1e+21, "900 K": 1e+21}, "seebeck_coefficient_at_that_power_factor_microvolt_per_K": {"300 K": 188, "600 K": 233, "900 K": 252}, "gap_of_these_bands_eV": 6.02}, "structure": {"cell": {"a": 13.353, "b": 4.142, "c": 7.99, "beta": 107.94}, "sites": [["Dy", "8f", 0.1713, 0.0094, 0.0846], ["S", "4e", 0, 0.4449, 0.25], ["O", "8f", 0.0004, 0.2321, 0.4002], ["O", "8f", 0.0951, 0.3545, 0.7982], ["O", "8f", 0.2452, 0.481, 0.6229]], "relaxed_in": "r²SCAN", "starting_structure": "a calculated one from the Open Quantum Materials Database"}, "ground_state": {"method": "r²SCAN", "program": "our DFT code", "energy_above_hull_meV_per_atom": 0, "magnetic_order_without_4f_moments": "none"}, "notes_on_the_results": {"notes": ["The bands have a gap of 6.02 eV, against a gap of 6.04 eV without spin–orbit coupling. The 4f electrons of Dy are held in the core. That leaves out their moments, which would scatter the carriers, and their levels, which may lie in the gap and trap them.", "Within 0.3 eV of their top, the valence bands have maxima at a point near k = (0.74, 0.26, −0.37) (2 valleys), at a point near k = (0.1, 0.23, −0.5) (2 valleys, 0.01 eV lower), at Γ (one valley, 0.20 eV lower), at a point near k = (0, 0.35, 0) (2 valleys, 0.20 eV lower) and further off at other points. Here k is in the reciprocal axes of the conventional cell. Valleys with a barrier of under 15 meV between them count as one.", "The values without an axis are for grains of all orientations side by side. In so low a symmetry the axes are the conductivity's principal ones, which are found anew at each doping and temperature. It can conduct under 5% as well along the third as it does at best, so the coefficient there is of little use.", "The highest power factor is sought among the dopings of 10¹⁷ to 10²¹ per cm³ that give the coefficient the carriers' own sign, and leave the Fermi level within 0.5 eV of the gap. At 300, 600 and 900 K it is still rising at one of those limits."]}, "run_times": {"this_property": ["VASP, r²SCAN single point (18 atoms, 30 k-points, light settings): 1.8 min on 4 vCPUs (Intel Xeon).", "VASP, r²SCAN single point (18 atoms, 108 k-points): 2.5 min on 16 vCPUs (AMD EPYC).", "VASP, r²SCAN single point with band energies (18 atoms, 60 k-points, bands at 146 k-points): 6.6 min on 16 vCPUs (AMD EPYC).", "VASP, r²SCAN+SOC single point with band energies, 3 runs (18 atoms, 60 k-points): from 24 min (bands at 58 k-points) to 54 min (bands at 148 k-points) on 16 vCPUs, summing to 2.0 h.", "BoltzTraP2, band interpolation and Boltzmann transport (18 atoms, 16 bands, 314 irreducible k-points): 5 s on 4 vCPUs (AMD EPYC).", "BoltzTraP2, band interpolation and search for valleys (18 atoms, 16 bands, 314 irreducible k-points): 2 s on 4 vCPUs (AMD EPYC).", "Together these used 34 vCPU-hours."]}}